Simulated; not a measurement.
{"formula": "MgMnAsO6", "space_group": "P-31c", "property": "electric field gradients and quadrupole couplings", "method": {"name": "r²SCAN+U (U = 1.7 eV on Mn)", "program": "dft", "known_error": "In our tests on 74 crystals, none a known magnet or with a U, 83 quadrupole couplings lay typically 10% from the measured ones, but small ones can be far off, and in four salts with nearly degenerate d orbitals Fe's Mössbauer splittings were mostly 1.6 to 3 times too large."}, "notes": ["The gradients are for atoms at rest. Vzz is the tensor's principal value of largest size. A coupling is the size of eQVzz/h, for the isotope's tabulated quadrupole moment Q (Stone, IAEA, INDC(NDS)-0833, 2021).", "The gradients are those of the magnetic state, whose order, uneven filling of the orbitals or slight distortion can give a site a gradient or an asymmetry that the structure's symmetry forbids. Where it makes a site's atoms differ, the largest is given. An NQR line leaves out the hyperfine field of that order, which would split it.", "The remaining notes are on the crystal's structure and ground state.", "r²SCAN+U can choose the wrong magnetic order, or give one to a crystal that really has none."], "caution": "Some of these results are doubtful; see the notes after them.", "structure": {"cell": {"a": 4.84, "c": 8.797}, "sites": [["Mg", "2b", 0, 0, 0], ["Mn", "2c", "1/3", "2/3", 0.25], ["As", "2d", "2/3", "1/3", 0.25], ["O", "12i", 0.0092, 0.3625, 0.6361]], "relaxed_in": "r²SCAN+U (U = 1.7 eV on Mn)", "starting_structure": "a calculated one from the Alexandria database"}, "values": {"sites": {"Mg": {"Vzz_1e21_V_per_m2": -0.13, "asymmetry": 0.0, "isotope": "25Mg", "quadrupole_coupling_size_MHz": 0.615, "highest_NQR_line_MHz": 0.185}, "Mn": {"Vzz_1e21_V_per_m2": 1.56, "asymmetry": 0.0, "isotope": "55Mn", "quadrupole_coupling_size_MHz": 12.4, "highest_NQR_line_MHz": 3.73}, "As": {"Vzz_1e21_V_per_m2": 1.76, "asymmetry": 0.0, "Vzz_axis": "along c", "isotope": "75As", "quadrupole_coupling_size_MHz": 13.2, "highest_NQR_line_MHz": 6.61}, "O": {"Vzz_1e21_V_per_m2": 6.46, "asymmetry": 0.96, "isotope": "17O", "quadrupole_coupling_size_MHz": 4.0, "highest_NQR_line_MHz": 1.06}}}, "ground_state": {"method": "r²SCAN+U", "program": "dft", "energy_above_hull_meV_per_atom": 100, "magnetic_order": "ferromagnetic"}, "notes_on_the_results": {"notes": ["By Löwdin's projections, As's p orbital along the axis of Vzz holds 0.65 electrons, and the two across it 0.67 each on average. These counts move charge from anions to cations, so they compare only between sites with like neighbours, and to about 0.03 electron. In our tests an imbalance of under 0.2 electron followed the gradient poorly.", "At Mg, Mn and O, a coarser mesh of k-points may change the gradient by up to a quarter, or by 0.04 × 10²¹ V/m² where it is small.", "Where the asymmetry is near 1, Vzz's sign and axis say little.", "The remaining notes are on the crystal's structure and ground state.", "The electrons with a U may settle in several states, and this is the lowest that a search found in this cell.", "The crystal comes out as a metal with its U, which suits insulators: a U favours moments, and an order of charges or orbitals that would open a gap can be missed."]}, "run_times": {"this_property": ["r²SCAN+U single point with electric field gradients, 2 runs (18 atoms, spin-polarised): 31 s (600 k-points) and 53 s (1,296 k-points) on 16 vCPUs (AMD EPYC).", "r²SCAN+U single point (18 atoms, 600 k-points, spin-polarised): 47 s on 16 vCPUs (AMD EPYC).", "Together these used 35 vCPU-minutes."]}}